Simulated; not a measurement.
{"formula": "W10O29", "space_group": "P2/m", "property": "relaxed structure and ground state", "method": {"name": "MS2", "program": "VASP 6.6.1", "in_general": "The crystal is relaxed with density functional theory in VASP, a plane-wave PAW code, using MS2, a meta-GGA functional, with spin. DFT starts from a learned potential's guess (PET-MAD or PET-OMat) where that lies near the starting structure, and from the starting structure too where the guess goes far. A few collinear magnetic orders are tried wherever a moment survives, and the relaxation keeps the starting symmetry unless such an order lowers it. All this is at 0 K, for perfectly ordered crystals, without zero-point energy, spin–orbit coupling, a Hubbard U or long-range dispersion forces. VASP gives the energies, forces and stresses, and our own optimiser moves the atoms and the cell, with the stress corrected for the finite cutoff. In our tests, runs on one structure settled in states up to 0.17 eV per atom apart, and volumes were up to 8% too small."}, "values": {"volume_Å3_per_atom": 13.81, "density_g_per_cm3": 7.1, "formation_energy_eV_per_atom": -2.132, "band_gap_eV": 0.0, "magnetic_order": "none"}, "structure": {"cell": {"a": 12.137, "b": 3.774, "c": 23.603, "beta": 94.91}, "sites": [["W", "2m", 0.0105, 0, 0.8229], ["W", "2m", 0.1173, 0, 0.3302], ["W", "2m", 0.1424, 0, 0.9731], ["W", "2m", 0.1742, 0, 0.6187], ["W", "2m", 0.2364, 0, 0.4865], ["W", "2m", 0.2767, 0, 0.1228], ["W", "2m", 0.3025, 0, 0.7729], ["W", "2m", 0.4041, 0, 0.2755], ["W", "2m", 0.4321, 0, 0.9252], ["W", "2m", 0.4742, 0, 0.5678], ["O", "1a", 0, 0, 0], ["O", "1d", 0.5, 0, 0], ["O", "2m", 0.0361, 0, 0.638], ["O", "2m", 0.0517, 0, 0.259], ["O", "2m", 0.0802, 0, 0.8954], ["O", "2m", 0.125, 0, 0.5321], ["O", "2m", 0.1273, 0, 0.1539], ["O", "2m", 0.162, 0, 0.7909], ["O", "2m", 0.1728, 0, 0.4156], ["O", "2m", 0.2097, 0, 0.0502], ["O", "2m", 0.2502, 0, 0.6871], ["O", "2m", 0.2576, 0, 0.3122], ["O", "2m", 0.2904, 0, 0.9482], ["O", "2m", 0.3205, 0, 0.5733], ["O", "2m", 0.336, 0, 0.2056], ["O", "2m", 0.3686, 0, 0.8447], ["O", "2m", 0.4017, 0, 0.4794], ["O", "2m", 0.4183, 0, 0.1026], ["O", "2m", 0.4561, 0, 0.7426], ["O", "2m", 0.4665, 0, 0.3617], ["O", "2n", 0.0199, 0.5, 0.8172], ["O", "2n", 0.1083, 0.5, 0.3383], ["O", "2n", 0.1443, 0.5, 0.9728], ["O", "2n", 0.1825, 0.5, 0.6104], ["O", "2n", 0.2513, 0.5, 0.4879], ["O", "2n", 0.27, 0.5, 0.1283], ["O", "2n", 0.3115, 0.5, 0.7655], ["O", "2n", 0.397, 0.5, 0.2846], ["O", "2n", 0.437, 0.5, 0.9222], ["O", "2n", 0.473, 0.5, 0.5625]], "relaxed_in": "MS2", "starting_structure": "a measured one from the Crystallography Open Database", "before_relaxation": {"space_group": "P2/m", "cell": {"a": 12.1, "b": 3.78, "c": 23.4, "beta": 95}, "sites": [["W", "2m", 0.019, 0, 0.822], ["W", "2m", 0.11, 0, 0.331], ["W", "2m", 0.147, 0, 0.974], ["W", "2m", 0.178, 0, 0.618], ["W", "2m", 0.24, 0, 0.483], ["W", "2m", 0.273, 0, 0.128], ["W", "2m", 0.308, 0, 0.771], ["W", "2m", 0.403, 0, 0.28], ["W", "2m", 0.437, 0, 0.923], ["W", "2m", 0.47, 0, 0.568], ["O", "1a", 0, 0, 0], ["O", "1d", 0.5, 0, 0], ["O", "2m", 0.034, 0, 0.643], ["O", "2m", 0.046, 0, 0.255], ["O", "2m", 0.083, 0, 0.898], ["O", "2m", 0.105, 0, 0.525], ["O", "2m", 0.127, 0, 0.153], ["O", "2m", 0.163, 0, 0.796], ["O", "2m", 0.175, 0, 0.407], ["O", "2m", 0.21, 0, 0.051], ["O", "2m", 0.243, 0, 0.694], ["O", "2m", 0.257, 0, 0.306], ["O", "2m", 0.292, 0, 0.948], ["O", "2m", 0.313, 0, 0.578], ["O", "2m", 0.338, 0, 0.204], ["O", "2m", 0.372, 0, 0.847], ["O", "2m", 0.4, 0, 0.474], ["O", "2m", 0.418, 0, 0.103], ["O", "2m", 0.452, 0, 0.745], ["O", "2m", 0.467, 0, 0.356], ["O", "2n", 0.019, 0.5, 0.822], ["O", "2n", 0.11, 0.5, 0.331], ["O", "2n", 0.147, 0.5, 0.974], ["O", "2n", 0.178, 0.5, 0.618], ["O", "2n", 0.24, 0.5, 0.483], ["O", "2n", 0.273, 0.5, 0.128], ["O", "2n", 0.308, 0.5, 0.771], ["O", "2n", 0.403, 0.5, 0.28], ["O", "2n", 0.437, 0.5, 0.923], ["O", "2n", 0.47, 0.5, 0.568]]}}, "measured": ["Measured at an unlisted temperature: a = 12.100 Å, b = 3.780 Å, c = 23.400 Å and β = 95.00° (Arkiv foer Kemi 1, 513, 1949; COD 1538317). The relaxed volume is 1.0% larger. In the measured cell, the relaxed fractional coordinates put every atom within 0.29 Å of its measured place. One W atom's nearest neighbours in the measured crystal include O at 1.88 Å, and in the relaxed one those two lie 2.11 Å apart."], "notes_on_the_results": {"notes": ["Relaxed W₁₀O₂₉: space group P2/m, 78 atoms in the primitive cell, 13.81 Å³ per atom, 7.10 g/cm³", "Neighbours: W1, W2, W3, W4, W6, W7, W8 and W9 have 6 O at 1.77 to 2.15 Å [WO₆ octahedron, uneven bonds, angles 72 to 101°]. W5 has 6 O at 1.78 to 2.21 Å [WO₆ octahedron, uneven bonds, angles 72 to 106°]. W10 has 6 O (5 at 1.76 to 1.95 and 1 at 2.19 Å) [WO₆ octahedron, uneven bonds, angles 74 to 106°]. O1, O2, O5, O7, O10, O13, O16, O18, O21, O22, O23, O24, O25, O26, O27, O28, O29 and O30 have 2 W at 1.80 to 2.01 Å (166 to 180° apart). O3, O4, O8, O9, O11, O12, O15, O19 and O20 have 2 W (1 at 1.76 to 1.80 and 1 at 2.02 to 2.11 Å) (167 to 177° apart). O6 has 2 W at 1.80 and 2.08 Å (115° apart). O14 has 3 W (1 at 1.88, 1 at 2.15 and 1 at 2.21 Å). O17 has 3 W (1 at 1.95, 1 at 2.03 and 1 at 2.19 Å). The shortest W–W distance is 3.27 Å.", "DFT ends in this structure both from the starting structure and from a learned potential's guess.", "Formation energy: −2.132 eV per atom, from bcc W (space group Im-3m) and O₂ molecules.", "Magnetism: no moments. No lower state came from starting with parallel or opposed spins. A doubled cell would be over our limit of 80 atoms, and so spins that are one cell apart couldn't be opposed, as in W–W pairs at 3.77 Å. Moments that survive only when those are opposed would have been missed.", "Band gap (MS2): none, so it is a metal. Its Fermi level lies about 0.6 eV above a gap of about 1.1 eV, with 4 electrons between them for every 78 atoms. The density of states at the Fermi level, averaged over about 0.1 eV, is 0.12 per eV per atom."]}, "run_times": {"this_calculation": ["The learned potential PET-MAD, first guess at the structure, which DFT may not use (78 atoms): 38 s on 4 vCPUs (AMD EPYC).", "VASP, MS2 single point, 10 runs (78 atoms, light settings): from 46 min (8 k-points, spin-polarised) to 4.5 h (21 k-points, spin-polarised) on 16 vCPUs, summing to 17 h.", "VASP, MS2 single point (78 atoms, 54 k-points): 2.4 h on 32 vCPUs (AMD EPYC).", "The learned potential PET-OMat, finite-difference Hessian to precondition DFT's relaxation, 3 runs (78 atoms): 41 to 49 s each on 4 vCPUs, summing to 2.2 min.", "VASP, MS2 relaxation, 3 runs (78 atoms): from 3.6 h (20 k-points, 7 steps) to 6.6 h (10 k-points, 15 steps) on 32 vCPUs (AMD EPYC), summing to 16 h.", "VASP, MS2 single point with band energies (78 atoms, 48 k-points, bands at 55 k-points): 6.2 h on 32 vCPUs (AMD EPYC).", "Together these used 1068 vCPU-hours."]}}